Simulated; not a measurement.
{"formula": "GaSe", "space_group": "R3m", "property": "vacancy", "of": {"defect": "Se vacancy", "site": ["Se", "3a", 0, 0, 0.4823], "charge": 0}, "method": {"name": "r²SCAN+rVV10 supercell, relaxed in a fixed cell", "program": "dft", "known_error": "In 25 pure metals the vacancy's energy was 0.3 eV from the measured one on average and up to 1.1 eV off, and five vacancies other than O's in compounds with a gap were 0.2 to 1.1 eV too low; no alloy or metallic compound was checked, and of magnetic compounds only two oxides, whose O vacancies were 0.3 and 0.9 eV too high."}, "notes": ["It is in a supercell of 64 atoms that repeats every 11.8 Å.", "In the compound the chemical potential of Se is at most its element's, and wherever it is lower, the vacancy costs less by as much.", "Only the neutral defect was calculated, though in a crystal with a gap a charged one may cost less.", "An element's sites are numbered in the order in which the structure lists them.", "The remaining notes are on the crystal's structure and ground state.", "The gap in r²SCAN+rVV10 is typically 20 to 30% too narrow, by our tests."], "structure": {"cell": {"a": 3.755, "c": 24.095}, "sites": [["Ga", "3a", 0, 0, 0], ["Ga", "3a", 0, 0, 0.1009], ["Se", "3a", 0, 0, 0.2853], ["Se", "3a", 0, 0, 0.4823]], "relaxed_in": "r²SCAN+rVV10", "starting_structure": "a calculated one from the Materials Project"}, "values": {"formation_energy_with_its_atom_put_in_its_element_eV": 3.13, "the_same_with_no_atom_moved_eV": 3.52, "element_as": "trigonal Se (space group P3_121)", "change_of_net_moment_muB": 0.0}, "ground_state": {"method": "r²SCAN+rVV10", "program": "dft", "energy_above_hull_meV_per_atom": 0, "magnetic_order": "none"}, "notes_on_the_results": {"notes": ["Of the sites that DFT relaxed, the cheapest is Se2.", "Relaxing moves the nearest atoms: 3 Ga by 0.26 Å inwards on average. The distances that shorten by 0.4 Å or more, to under 3.6 Å, are 3 Ga–Ga from 3.76 to 3.17 Å.", "The crystal's gap in r²SCAN+rVV10 is 1.43 eV, and the vacancy leaves 4.0 empty states in it, about 1.1 eV above the valence band. Its filled levels lie in the valence band or near it, so any electrons that it frees have gone there.", "A learned potential (PET-OMat) gave DFT its first guesses, and found no other low minimum by pushing the atoms around this vacancy. From the undistorted crystal, DFT reached the same energy. Also relaxed: Se1, at the same energy (its largest move is Ga's 0.35 Å and its tightest new contact is Ga–Ga at 3.16 Å)."]}, "run_times": {"this_property": ["The learned potential PET-OMat, relaxations of a supercell with a vacancy (63 atoms, 2 defect positions): 59 s on 16 vCPUs (AMD EPYC).", "r²SCAN+rVV10 relaxation in a fixed cell, 5 runs (4 k-points): from 79 s (63 atoms, 4 steps) to 5.0 min (63 atoms, 6 steps) on 16 vCPUs, summing to 16 min.", "r²SCAN+rVV10 single point, 10 runs (63 atoms): from 44 s (4 k-points, spin-polarised) to 3.3 min (3×3×3 k-mesh) on 16 vCPUs, summing to 15 min.", "r²SCAN+rVV10 single point, 4 runs: from 4 s (4 atoms, 64 k-points) to 3.3 min (63 atoms, 4 k-points) on 4 vCPUs (AMD EPYC), summing to 6.8 min.", "Together these used 9.1 vCPU-hours.", "Its runs, timed or not, include those on the perfect crystal, but not any shared ones behind its element's energy."]}}